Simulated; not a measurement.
{"formula": "Ti11Pt4Zn9", "space_group": "Cmmm", "property": "electric field gradients and quadrupole couplings", "method": {"name": "r²SCAN", "program": "dft", "known_error": "These runs use the DFT code's usual PAW data, as the ground state did."}, "notes": ["The gradients are for atoms at rest. Vzz is the tensor's principal value of largest size. A coupling is the size of eQVzz/h, for the isotope's tabulated quadrupole moment Q (Stone, IAEA, INDC(NDS)-0833, 2021). A site's number counts its element's sites in the structure's order.", "Spin–orbit coupling is left out, which can move the gradients at and beside Pt. In our tests it moved some heavy elements' by next to nothing, and Bi's in Bi₂Se₃ by over half.", "We haven't compared a gradient at Pt with measurement, so the known error doesn't cover it.", "The gradients are those of the magnetic state, whose order, uneven filling of the orbitals or slight distortion can give a site a gradient or an asymmetry that the structure's symmetry forbids. Where it makes a site's atoms differ, the largest is given. An NQR line leaves out the hyperfine field of that order, which would split it.", "The remaining notes are on the crystal's structure and ground state.", "r²SCAN can give a metal moments that are too large, or that the real one lacks, and can choose the wrong order."], "caution": "Some of these results are doubtful; see the notes after them.", "values": {"sites": {"Ti1": {"Vzz_1e21_V_per_m2": -2.98, "asymmetry": 0.07, "isotope": "49Ti", "quadrupole_coupling_size_MHz": 17.8, "highest_NQR_line_MHz": 3.81}, "Ti2": {"Vzz_1e21_V_per_m2": 4.21, "asymmetry": 0.34, "isotope": "49Ti", "quadrupole_coupling_size_MHz": 25.1, "highest_NQR_line_MHz": 5.32}, "Ti3": {"Vzz_1e21_V_per_m2": -1.62, "asymmetry": 0.15, "isotope": "49Ti", "quadrupole_coupling_size_MHz": 9.65, "highest_NQR_line_MHz": 2.06}, "Ti4": {"Vzz_1e21_V_per_m2": 4.66, "asymmetry": 0.04, "isotope": "49Ti", "quadrupole_coupling_size_MHz": 27.8, "highest_NQR_line_MHz": 5.97}, "Ti5": {"Vzz_1e21_V_per_m2": 2.87, "asymmetry": 0.68, "isotope": "49Ti", "quadrupole_coupling_size_MHz": 17.2, "highest_NQR_line_MHz": 3.5}, "Pt": {"Vzz_1e21_V_per_m2": 21.2, "asymmetry": 0.56, "Vzz_axis": "along c"}, "Zn1": {"Vzz_1e21_V_per_m2": 6.27, "asymmetry": 0.2, "isotope": "67Zn", "quadrupole_coupling_size_MHz": 18.5, "highest_NQR_line_MHz": 5.5}, "Zn2": {"Vzz_1e21_V_per_m2": -2.43, "asymmetry": 0.94, "isotope": "67Zn", "quadrupole_coupling_size_MHz": 7.18, "highest_NQR_line_MHz": 1.92}, "Zn3": {"Vzz_1e21_V_per_m2": -1.97, "asymmetry": 0.48, "isotope": "67Zn", "quadrupole_coupling_size_MHz": 5.8, "highest_NQR_line_MHz": 1.67}}}, "structure": {"cell": {"a": 12.933, "b": 19.657, "c": 2.968}, "sites": [["Ti", "2a", 0, 0, 0], ["Ti", "4g", 0.2801, 0, 0], ["Ti", "4i", 0, 0.1614, 0], ["Ti", "4i", 0, 0.3629, 0], ["Ti", "8p", 0.2269, 0.1783, 0], ["Pt", "8q", 0.1558, 0.4, 0.5], ["Zn", "2c", 0.5, 0, 0.5], ["Zn", "8q", 0.1036, 0.2632, 0.5], ["Zn", "8q", 0.1346, 0.074, 0.5]], "relaxed_in": "r²SCAN", "starting_structure": "a calculated one from the Alexandria database"}, "ground_state": {"method": "r²SCAN", "program": "dft", "energy_above_hull_meV_per_atom": 59, "magnetic_order": "antiferromagnetic", "kind_of_order_is_decided_in_this_method": false}, "notes_on_the_results": {"notes": ["By Löwdin's projections in the DFT code, Pt's d orbitals hold 8.93 electrons, and dxy + dx²−y² − (dxz + dyz)/2 − dz² is +0.03, with z along the axis of Vzz. These counts move charge from anions to cations, so they compare only between sites with like neighbours, and to about 0.03 electron. A positive imbalance makes Vzz more positive, but uneven p orbitals, which aren't counted, often outweigh it.", "The gradient at Pt is what is left of large parts that cancel.", "At Ti1, Ti2, Ti3, Ti4, Ti5, Zn1, Zn2 and Zn3, a coarser mesh of k-points may change the gradient by up to a quarter, or by 0.04 × 10²¹ V/m² where it is small.", "Where the asymmetry is near 1, Vzz's sign and axis say little.", "The remaining notes are on the crystal's structure and ground state.", "The magnetic order is undecided, since the lowest states are too close to rank with confidence."]}, "run_times": {"this_property": ["r²SCAN single point with electric field gradients (48 atoms, 132 k-points, spin-polarised): 12 min on 16 vCPUs (Intel Xeon).", "r²SCAN single point with electric field gradients on a coarser k-mesh as a check (48 atoms, 84 k-points, spin-polarised): 2.4 min on 16 vCPUs (Intel Xeon).", "r²SCAN single point (48 atoms, 120 k-points, spin-polarised): 9.6 min on 16 vCPUs (Intel Xeon).", "Together these used 6.3 vCPU-hours."]}}